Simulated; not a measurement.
{"formula": "GaAlO3", "space_group": "R32", "property": "barrier to an ion's migration", "of": {"ion": "O", "charge": -2, "mechanism": "vacancy", "path": "the easiest"}, "method": {"name": "r²SCAN in a supercell, on paths from nudged elastic bands in the learned potential PET-MAD", "program": "Our DFT code, with UPET 0.3.1 and ASE 3.30 for the paths", "known_error": "For doubly charged ions in crystals without moments we have compared only four barriers with measurements, which plain r²SCAN missed by 0.1 to 0.3 eV, three of them too low."}, "notes": ["The barrier is the least energy, above the lowest form of one isolated vacancy, at which the hops that were found join into an endless path. The energy to make the vacancy, its binding to other defects, and zero-point motion are left out.", "The supercell has 80 atoms and repeats every 9.8 Å, with the crystal's lattice held. The vacancy is made by removing O²⁻, against a uniform background charge, so no polaron goes with it.", "The potential's own figures come from structures that the learned potential PET-MAD relaxed and DFT didn't. The potential was trained on r²SCAN, and has no notion of charge.", "Within one search, any second potential only recalculates the energies, with no atom moved, and its figures aren't given here.", "An element's sites are numbered in the order in which the structure lists them.", "The search follows a limited number of forms and hops, and can miss a lower path.", "Fixed settings of the search for hops, unless a run says otherwise: BFGS relaxes the defect's forms to 0.015 eV/Å or for 150 steps, whichever comes first. Each hop is first relaxed halfway along, in up to 5 of the roomiest ways past the atoms in between. Only hops that may bear on a barrier, and a few more, get a band, by one of those ways. Another way gets one only if its middle lies below that band's top, so a lower way can be missed. A band starts with 5 to 9 images between its ends, and has springs of 1 eV/Å² and the improved tangent. FIRE moves it to 0.3 eV/Å or for 25 steps, and then, with its top image climbing and looser limits for the others, to 0.04 eV/Å or for 80 steps. A band that passes a resting place is split there. A top image that hasn't settled is then moved on its own, by BFGS. A hop is given up if its ends relax to other places, if over 0.12 eV/Å is left on its top image, or if an atom jumps over 2.2 Å between images. In a larger cell BFGS relaxes each form and saddle to 0.01 eV/Å or for 110 steps, with a saddle kept from moving along its band. Any band still running 120 minutes into the search is stopped, and so is any relaxation at 180 minutes.", "Fixed settings of DFT's correction of a hop: it takes up to 10 quasi-Newton steps, which start from the potential's force constants and move no atom over 0.2 Å. They end once the next is predicted to change the energy by under 0.02 eV, or 0.06 after the last that is allowed, and that change is added. A saddle whose first forces reach 0.15 eV/Å (rms) is also tested by a step off it, if any step is left.", "The remaining notes are on the crystal's structure and ground state.", "The gap in r²SCAN is typically 20 to 30% too narrow, by our tests."], "caution": "Some of these results are doubtful; see the notes after them.", "structure": {"cell": {"a": 4.876, "c": 13.212}, "sites": [["Ga", "6c", 0, 0, 0.1043], ["Al", "6c", 0, 0, 0.3971], ["O", "9d", 0.3165, 0, 0], ["O", "9e", 0.7055, 0, 0.5]], "relaxed_in": "r²SCAN", "starting_structure": "an ordered model of a disordered alloy, made by putting other elements into a structure from the Materials Project or the Crystallography Open Database and relaxing it with the learned potential PET-OMat"}, "values": {"barrier_eV": 1.6, "path_crosses_the_crystal": "in all three directions", "hops_calculated_in_DFT": [{"between": "O2 and O1", "length_Å": 2.73, "saddle_above_the_lowest_form_eV": 1.6}, {"between": "O2 and O1", "length_Å": 2.83, "direction": "along ⟨201⟩", "saddle_above_the_lowest_form_eV": 1.76}, {"between": "O2 and O1", "length_Å": 2.67, "saddle_above_the_lowest_form_eV": 1.89}], "energy_above_the_lowest_form_eV": {"O2": 0.0, "O1": 0.22}, "neighbours_of_the_moving_ion": {"at_the_limiting_saddle": "1 Al at 1.79 Å and 1 Ga at 2.08 Å", "nearest_other_atom_there": "Al at 2.32 Å", "nearest_Al_there_had_they_not_moved": "1.67 Å", "nearest_Al_when_it_is_on_its_lattice_site": "2 at 1.87 Å"}, "by_the_learned_potential_alone": {"barrier_without_size_correction_eV": null, "energies_along_the_limiting_hop_without_size_correction_eV": [0.0, 0.79, 1.63, 2.42, 2.01, 1.32, 0.95], "limiting_hop_bows_by_Å": 0.4}}, "ground_state": {"method": "r²SCAN", "program": "our DFT code", "energy_above_hull_meV_per_atom": 20, "magnetic_order": "none"}, "repeats": [{"of": "a search for hops corrected by DFT", "report": ["Where the record gives no value, any figure that this repeat has for it isn't a value either.", "Barrier for O by vacancies, with the same supercell, vacancy and saddle calculated again in VASP: 1.60 eV. Whether the vacancy gives up its charge to the crystal's bands was tested only in our DFT code.", "Only the lowest vacancy and the limiting saddle were repeated. The hops, and any correction for the cell's size, come from structures that the potential relaxed and DFT didn't."]}], "notes_on_the_results": {"notes": ["As the potential relaxes it in this supercell, without DFT, the vacancy is lowest at O2. It is 0.94 eV higher at O1. As DFT relaxed O2, an atom moved 0.8 Å, so its energy may be another form's.", "The path that was followed crosses the crystal along c. With other hops, which only the potential followed here and puts no higher than the limiting one, a path crosses the crystal in all three directions.", "The barrier isn't corrected for the strain between the defect and its periodic copies, which is often worth 0.1 eV. The potential's correction, from a cell of 320 atoms (14.3 Å), wasn't applied, since the potential misses r²SCAN's energy for a form or saddle here by over 0.2 eV. By a sum over point charges, the charge's interaction with its copies makes the barrier too high by about 0.5 eV divided by the static permittivity, which wasn't calculated.", "On the potential's vacancy and saddle, r²SCAN found forces of 0.63 eV/Å (rms). Relaxing them in r²SCAN moved atoms by up to 0.78 Å. That took 7 steps for the vacancy and 1 step for the saddle.", "Of 8 candidate hops, the potential has a finished band for 7. With no correction for the cell's size, it has the limiting hop's top at 2.42 eV. The lowest hops that this calculation left to the potential are one from O2 to O2, of 2.49 Å along ⟨1 −1 0⟩, with its top at 1.80 eV; one from O1 to O1, of 2.67 Å along ⟨1 −1 0⟩, at 2.38 eV; one from O1 to O1, of 2.89 Å along ⟨1 −1 0⟩, at 3.41 eV.", "Joining hops into one network in all three directions takes 1.60 eV, by a calculation that rests partly on structures which only the potential relaxed.", "The potential's own barrier has no value, since the vacancy's forms shift against each other by 1.63 eV between supercells of 80 and 320 atoms. Taken as they stand, its energies give 2.42 eV in this supercell."]}, "run_times": {"this_property": ["The learned potential PET-MAD, relaxations and nudged elastic bands for a vacancy's hops, then single points of the smaller cell in PET-OMat (79 atoms, at least 7 paths, minima and saddles relaxed again with 319 atoms): 4.9 min on 16 vCPUs (AMD EPYC).", "The learned potential PET-MAD, finite-difference Hessian to precondition DFT's steps, 5 runs (79 atoms): 75 s to 1.7 min each on 4 vCPUs (AMD EPYC), summing to 7.7 min.", "Our DFT code, r²SCAN single point, 18 runs (79 atoms, 1 k-point, charged cell): 16 to 21 s each on 4 vCPUs (AMD EPYC), summing to 5.7 min.", "Together these used 2.2 vCPU-hours."]}}